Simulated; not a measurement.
{"series": "Added F atoms in amorphous In–Ga–Zn oxides with Ga:Zn = 1:1", "what_changes": "In's share of the cations, and the rate of cooling where the members' names differ in it", "about": "These values are gathered from the members' own records, and the series may have further members that aren't given here. A pair of members is compared in the methods that have both. The methods disagree on it if two put it in opposite orders, each by more than any stated margin, and it's otherwise too close to tell if one is within that margin. Signs are counted likewise. A percentage is null where the mean size is within the margin. Agreement between methods doesn't show that they're right.", "quantities": [{"quantity": "the mean over sites of the barrier of the lowest hop found at charge −1 (F moves to another place), in eV", "methods_and_checks": ["Plane-wave PAW DFT in our DFT code, in periodic amorphous cells of about 72 metal atoms that a learned potential quenched and r²SCAN relaxed. r²SCAN found the structures, and the hybrids are single points there. DD-PBE0 has 1/ε∞ of exact exchange, and HISS is a double range-separated hybrid. Each site is an O that was chosen at random, apart from its cell's others. \"HSE06, relaxed\" is no single point, but has each structure converged again in HSE06. At each charge DFT relaxed starting structures about the site. Where a first round of those gave a form of the wanted sort, with an even number of electrons, a learned potential proposed more. The lowest form of that sort was taken, which needn't be the lowest in the cell. Where hops were searched, it then settled, step by step, into any lower minimum that it reaches with its charge kept, either over less than 0.2 eV or, if that minimum is no hop away, by a way no higher than its lowest hop. The film wasn't annealed about it. Only the ion F⁻ was searched, between the film's atoms or in the place of an O that it pushes out. The first starts lay within about 3.5 Å of the chosen O, and were followed wherever they relaxed to. A hop moves the defect by over 1.5 Å, or changes which anions are bonded to each other. It keeps its charge all the way, and in r²SCAN has a barrier back of at least 0.15 eV. Ways on which the charge leaves for a band weren't aimed at, and don't count. A move of under 2.5 Å counts only if the ion both loses a metal and gains one. Changing places with an O was hardly searched. A hop may only cross the void that it's in, and leaving that can take several times as much, so the lowest doesn't show how mobile it is. A hop's barrier is r²SCAN's highest saddle over the start, with no zero-point energy or correction for images. Where it has several, those within 0.1 eV of that one were tested too, and some lower ones, as where its prefactor is large. Its rate adds the waiting time over any of them that lengthens the wait by a quarter or more in some method. An untested one may still be the slowest. A rate is along that one way, and counts no time in any minimum but the start. A hop's end may fall further. A single hop may be undone, so these aren't the activation energies of diffusion. A hop is a site's lowest of its sort in r²SCAN, even where the defect would sooner ionise. A site has no value where none of that sort was converged, and may have none where its search suggests a lower one, so those that have one needn't be typical. Nor has it one in a method in which the hop is shallow, with a filled level at its start or a counted saddle over the conduction edge or within 0.3 eV of it. Of a site's hops that end with the same sort of bonds among anions, only the lowest counts, and none does where a lower way was left unjoined. Two sites that lead to one form and hop count once. The methods share their sites, so they can agree on a difference that is only the sites' scatter. At 14 sites of seven such defects in two compositions, r²SCAN's search was repeated with about twice the starts and paths. Two, of F and Cl in an O's place, found lower starts and hadn't ended. Of the others' 14 lowest barriers, eight stayed within 0.05 eV, and six fell, by 3 to 23%, so a lower hop is often missed. Converged again in cells four times as large, in r²SCAN at the lower cutoff, 13 barriers moved by 0.06 eV (root mean square; 4% of their mean), and one of them by about 20%. Another, which moves 26 atoms, didn't converge there. At the same structures, 94 r²SCAN barriers, none of them O₂'s, differed in VASP by 0.05 eV (root mean square; 4% of their mean), and the oxide ion's by 9%. Against the RPA at the same structures, 131 barriers of F, Cl, N₂ and the oxide ion differed by 8% in r²SCAN, 4% in HSE06, 5% in DD-PBE0 and 14% in HISS (root mean squares, over their mean of 1.3 eV). These defects' prefactors weren't tested, and nor was the harmonic approximation. We know of no measured barrier or rate that is surely this defect's, so these values are unchecked."], "members": [{"member": "In:Ga:Zn = 0:1:1, cooled at 10 K/ps", "note": "Over 13 of 16 sites, with a standard error of about 0.13.", "r²SCAN": 1.03, "HSE06": 1.06, "DD-PBE0": 1.09, "HISS": 1.14, "HSE06, relaxed": 1.06}, {"member": "In:Ga:Zn = 1:1:1, cooled at 10 K/ps", "note": "Over 25 of 32 sites, with a standard error of about 0.08.", "r²SCAN": 0.97, "HSE06": 1.01, "DD-PBE0": 1.02, "HISS": 1.09, "HSE06, relaxed": 1.01}, {"member": "In:Ga:Zn = 2:1:1, cooled at 10 K/ps", "note": "Over 16 of 16 sites, with a standard error of about 0.09.", "r²SCAN": 0.97, "HSE06": 0.97, "DD-PBE0": 0.97, "HISS": 1.01, "HSE06, relaxed": 0.97}, {"member": "In:Ga:Zn = 3:1:1, cooled at 10 K/ps", "note": "Over 14 of 16 sites, with a standard error of about 0.08.", "r²SCAN": 0.87, "HSE06": 0.89, "DD-PBE0": 0.9, "HISS": 0.96, "HSE06, relaxed": 0.89}, {"member": "In:Ga:Zn = 4:1:1, cooled at 10 K/ps", "note": "Over 12 of 14 sites, with a standard error of about 0.12.", "r²SCAN": 1.03, "HSE06": 1.05, "DD-PBE0": 1.05, "HISS": 1.1, "HSE06, relaxed": 1.05}, {"member": "In:Ga:Zn = 10:1:1, cooled at 30 K/ps", "note": "Over 10 of 14 sites, with a standard error of about 0.16. Those that have it needn't be typical.", "r²SCAN": 1.12, "HSE06": 1.16, "DD-PBE0": 1.16, "HISS": 1.24, "HSE06, relaxed": 1.16}], "agreement": {"margin": 0.23, "all methods": {"on_each_member's_sign": {"agree": 6, "disagree": 0}, "on_each_pair's_order": {"agree": 1, "disagree": 0, "too_close_to_tell": 14}}, "HSE06 against r²SCAN": {"on_each_member's_sign": {"agree": 6, "disagree": 0}, "on_each_pair's_order": {"agree": 1, "disagree": 0, "too_close_to_tell": 14}, "mean_difference": 0.025, "mean_absolute_difference_as_percent_of_the_mean_size": 2.5, "mean_absolute_difference_in_changes_between_members_as_percent_of_their_mean_size": null}, "DD-PBE0 against r²SCAN": {"on_each_member's_sign": {"agree": 6, "disagree": 0}, "on_each_pair's_order": {"agree": 1, "disagree": 0, "too_close_to_tell": 14}, "mean_difference": 0.0333, "mean_absolute_difference_as_percent_of_the_mean_size": 3.3, "mean_absolute_difference_in_changes_between_members_as_percent_of_their_mean_size": null}, "HISS against r²SCAN": {"on_each_member's_sign": {"agree": 6, "disagree": 0}, "on_each_pair's_order": {"agree": 1, "disagree": 0, "too_close_to_tell": 14}, "mean_difference": 0.0917, "mean_absolute_difference_as_percent_of_the_mean_size": 9.2, "mean_absolute_difference_in_changes_between_members_as_percent_of_their_mean_size": null}, "HSE06, relaxed against r²SCAN": {"on_each_member's_sign": {"agree": 6, "disagree": 0}, "on_each_pair's_order": {"agree": 1, "disagree": 0, "too_close_to_tell": 14}, "mean_difference": 0.025, "mean_absolute_difference_as_percent_of_the_mean_size": 2.5, "mean_absolute_difference_in_changes_between_members_as_percent_of_their_mean_size": null}}}, {"quantity": "the mean over sites of log10 of the rate per second of the lowest hop found at charge −1 (F moves to another place), at 400 °C", "methods_and_checks": ["Plane-wave PAW DFT in our DFT code, in periodic amorphous cells of about 72 metal atoms that a learned potential quenched and r²SCAN relaxed. r²SCAN found the structures, and the hybrids are single points there. DD-PBE0 has 1/ε∞ of exact exchange, and HISS is a double range-separated hybrid. Each site is an O that was chosen at random, apart from its cell's others. \"HSE06, relaxed\" is no single point, but has each structure converged again in HSE06. At each charge DFT relaxed starting structures about the site. Where a first round of those gave a form of the wanted sort, with an even number of electrons, a learned potential proposed more. The lowest form of that sort was taken, which needn't be the lowest in the cell. Where hops were searched, it then settled, step by step, into any lower minimum that it reaches with its charge kept, either over less than 0.2 eV or, if that minimum is no hop away, by a way no higher than its lowest hop. The film wasn't annealed about it. Only the ion F⁻ was searched, between the film's atoms or in the place of an O that it pushes out. The first starts lay within about 3.5 Å of the chosen O, and were followed wherever they relaxed to. A hop moves the defect by over 1.5 Å, or changes which anions are bonded to each other. It keeps its charge all the way, and in r²SCAN has a barrier back of at least 0.15 eV. Ways on which the charge leaves for a band weren't aimed at, and don't count. A move of under 2.5 Å counts only if the ion both loses a metal and gains one. Changing places with an O was hardly searched. A hop may only cross the void that it's in, and leaving that can take several times as much, so the lowest doesn't show how mobile it is. A hop's barrier is r²SCAN's highest saddle over the start, with no zero-point energy or correction for images. Where it has several, those within 0.1 eV of that one were tested too, and some lower ones, as where its prefactor is large. Its rate adds the waiting time over any of them that lengthens the wait by a quarter or more in some method. An untested one may still be the slowest. A rate is along that one way, and counts no time in any minimum but the start. A hop's end may fall further. A single hop may be undone, so these aren't the activation energies of diffusion. A hop is a site's lowest of its sort in r²SCAN, even where the defect would sooner ionise. A site has no value where none of that sort was converged, and may have none where its search suggests a lower one, so those that have one needn't be typical. Nor has it one in a method in which the hop is shallow, with a filled level at its start or a counted saddle over the conduction edge or within 0.3 eV of it. Of a site's hops that end with the same sort of bonds among anions, only the lowest counts, and none does where a lower way was left unjoined. Rates are from harmonic transition-state theory with quantum modes and no thermal expansion, times Skodje and Truhlar's tunnelling factor for a parabolic barrier. A prefactor is one saddle's rate divided by exp(−barrier/kT), so it includes the zero-point energy, which the barrier leaves out. Every method's rate has r²SCAN's prefactor, in which any other mode within 15 cm⁻¹ of zero counts as 15. Two sites that lead to one form and hop count once. The methods share their sites, so they can agree on a difference that is only the sites' scatter. At 14 sites of seven such defects in two compositions, r²SCAN's search was repeated with about twice the starts and paths. Two, of F and Cl in an O's place, found lower starts and hadn't ended. Of the others' 14 lowest barriers, eight stayed within 0.05 eV, and six fell, by 3 to 23%, so a lower hop is often missed. Converged again in cells four times as large, in r²SCAN at the lower cutoff, 13 barriers moved by 0.06 eV (root mean square; 4% of their mean), and one of them by about 20%. Another, which moves 26 atoms, didn't converge there. At the same structures, 94 r²SCAN barriers, none of them O₂'s, differed in VASP by 0.05 eV (root mean square; 4% of their mean), and the oxide ion's by 9%. Against the RPA at the same structures, 131 barriers of F, Cl, N₂ and the oxide ion differed by 8% in r²SCAN, 4% in HSE06, 5% in DD-PBE0 and 14% in HISS (root mean squares, over their mean of 1.3 eV). These defects' prefactors weren't tested, and nor was the harmonic approximation. We know of no measured barrier or rate that is surely this defect's, so these values are unchecked."], "members": [{"member": "In:Ga:Zn = 0:1:1, cooled at 10 K/ps", "note": "Over 13 of 16 sites, with a standard error of about 1.07.", "r²SCAN": 5.4, "HSE06": 5.2, "DD-PBE0": 5.0, "HISS": 4.5, "HSE06, relaxed": 5.2}, {"member": "In:Ga:Zn = 1:1:1, cooled at 10 K/ps", "note": "Over 24 of 32 sites, with a standard error of about 0.62.", "r²SCAN": 5.6, "HSE06": 5.2, "DD-PBE0": 5.1, "HISS": 4.6, "HSE06, relaxed": 5.2}, {"member": "In:Ga:Zn = 2:1:1, cooled at 10 K/ps", "note": "Over 16 of 16 sites, with a standard error of about 0.64.", "r²SCAN": 5.5, "HSE06": 5.5, "DD-PBE0": 5.5, "HISS": 5.2, "HSE06, relaxed": 5.5}, {"member": "In:Ga:Zn = 3:1:1, cooled at 10 K/ps", "note": "Over 14 of 16 sites, with a standard error of about 0.56.", "r²SCAN": 6.5, "HSE06": 6.3, "DD-PBE0": 6.3, "HISS": 5.8, "HSE06, relaxed": 6.4}, {"member": "In:Ga:Zn = 4:1:1, cooled at 10 K/ps", "note": "Over 12 of 14 sites, with a standard error of about 0.95.", "r²SCAN": 5.0, "HSE06": 4.9, "DD-PBE0": 4.9, "HISS": 4.5, "HSE06, relaxed": 4.9}, {"member": "In:Ga:Zn = 10:1:1, cooled at 30 K/ps", "note": "Over 10 of 14 sites, with a standard error of about 1.30. Those that have it needn't be typical.", "r²SCAN": 4.5, "HSE06": 4.3, "DD-PBE0": 4.3, "HISS": 3.7, "HSE06, relaxed": 4.3}], "agreement": {"margin": 1.84, "all methods": {"on_each_member's_sign": {"agree": 6, "disagree": 0}, "on_each_pair's_order": {"agree": 1, "disagree": 0, "too_close_to_tell": 14}}, "HSE06 against r²SCAN": {"on_each_member's_sign": {"agree": 6, "disagree": 0}, "on_each_pair's_order": {"agree": 1, "disagree": 0, "too_close_to_tell": 14}, "mean_difference": -0.183, "mean_absolute_difference_as_percent_of_the_mean_size": 3.4, "mean_absolute_difference_in_changes_between_members_as_percent_of_their_mean_size": null}, "DD-PBE0 against r²SCAN": {"on_each_member's_sign": {"agree": 6, "disagree": 0}, "on_each_pair's_order": {"agree": 1, "disagree": 0, "too_close_to_tell": 14}, "mean_difference": -0.233, "mean_absolute_difference_as_percent_of_the_mean_size": 4.3, "mean_absolute_difference_in_changes_between_members_as_percent_of_their_mean_size": null}, "HISS against r²SCAN": {"on_each_member's_sign": {"agree": 6, "disagree": 0}, "on_each_pair's_order": {"agree": 1, "disagree": 0, "too_close_to_tell": 14}, "mean_difference": -0.7, "mean_absolute_difference_as_percent_of_the_mean_size": 12.9, "mean_absolute_difference_in_changes_between_members_as_percent_of_their_mean_size": null}, "HSE06, relaxed against r²SCAN": {"on_each_member's_sign": {"agree": 6, "disagree": 0}, "on_each_pair's_order": {"agree": 1, "disagree": 0, "too_close_to_tell": 14}, "mean_difference": -0.167, "mean_absolute_difference_as_percent_of_the_mean_size": 3.1, "mean_absolute_difference_in_changes_between_members_as_percent_of_their_mean_size": null}}}, {"quantity": "the mean over sites of the formation energy at charge −1, in eV", "methods_and_checks": ["Plane-wave PAW DFT in our DFT code, in periodic amorphous cells of about 72 metal atoms that a learned potential quenched and r²SCAN relaxed. r²SCAN found the structures, and the hybrids are single points there. DD-PBE0 has 1/ε∞ of exact exchange, and HISS is a double range-separated hybrid. Each site is an O that was chosen at random, apart from its cell's others. \"HSE06, relaxed\" is no single point, but has each structure converged again in HSE06. At each charge DFT relaxed starting structures about the site. Where a first round of those gave a form of the wanted sort, with an even number of electrons, a learned potential proposed more. The lowest form of that sort was taken, which needn't be the lowest in the cell. Where hops were searched, it then settled, step by step, into any lower minimum that it reaches with its charge kept, either over less than 0.2 eV or, if that minimum is no hop away, by a way no higher than its lowest hop. The film wasn't annealed about it. Only the ion F⁻ was searched, between the film's atoms or in the place of an O that it pushes out. The first starts lay within about 3.5 Å of the chosen O, and were followed wherever they relaxed to. A formation energy has the Fermi level at the same method's conduction edge, counts F from ½F₂ at rest, and has Kumagai and Oba's correction for a charge's images. A site that has no such form, as one that traps nothing, has no value. Two sites that lead to one form count once. The methods share their sites, so they can agree on a difference that is only the sites' scatter. At 30 sites of ten such defects in three compositions, r²SCAN's search was repeated with up to twice the starts and other random shakes. Of their 55 forms, 51 kept their energy within 0.05 eV. The other four differed by 0.3 to 0.5 eV (20 to 35% of r²SCAN's mean gap), two each way, so a search can miss a lower form. In cells four times as large, relaxed again in r²SCAN at the lower cutoff and with no new search, 55 formation energies moved by 0.13 eV, and 39 levels by 0.12 (root mean squares; both about 9% of that gap). Those of charged added O, of two holes and of two trapped electrons moved by up to 0.5. At the same structures, 16 r²SCAN levels differed in VASP by 0.04 eV, and 47 formation energies by 0.08 (root mean squares; 3 and 6% of that gap). No energy or level of this defect in an amorphous film was compared with a measurement, so those and their trends with composition are unchecked. In crystals, the enthalpies of making ZnF₂ and GaF₃ from their metals' oxides and F₂, with O₂ given off, were compared with measured ones, at 298 K and with r²SCAN's harmonic modes. HSE06's were 2.5% off (0.05 eV for each F; a root mean square), within our bar of 0.2 eV, r²SCAN's and DD-PBE0's 3%, and HISS's 6%. HSE06's gap of amorphous InGaZnO₄ is 21% under measured ones, and DD-PBE0's and HISS's are 8 to 9% over."], "members": [{"member": "In:Ga:Zn = 0:1:1, cooled at 10 K/ps", "note": "Over 14 of 16 sites, with a standard error of about 0.08. Hops were searched at 16 sites, which lets a form settle lower.", "r²SCAN": -3.61, "HSE06": -3.67, "DD-PBE0": -4.29, "HISS": -4.33, "HSE06, relaxed": -3.68}, {"member": "In:Ga:Zn = 1:1:1, cooled at 10 K/ps", "note": "Over 25 of 32 sites, with a standard error of about 0.05. Hops were searched at 30 sites, which lets a form settle lower.", "r²SCAN": -3.17, "HSE06": -3.16, "DD-PBE0": -3.61, "HISS": -3.82, "HSE06, relaxed": -3.19}, {"member": "In:Ga:Zn = 2:1:1, cooled at 10 K/ps", "note": "Over 14 of 16 sites, with a standard error of about 0.05. Hops were searched at 14 sites, which lets a form settle lower.", "r²SCAN": -3.03, "HSE06": -2.94, "DD-PBE0": -3.34, "HISS": -3.56, "HSE06, relaxed": -2.98}, {"member": "In:Ga:Zn = 3:1:1, cooled at 10 K/ps", "note": "Over 15 of 16 sites, with a standard error of about 0.07. Hops were searched at 16 sites, which lets a form settle lower.", "r²SCAN": -2.9, "HSE06": -2.85, "DD-PBE0": -3.22, "HISS": -3.53, "HSE06, relaxed": -2.88}, {"member": "In:Ga:Zn = 4:1:1, cooled at 10 K/ps", "note": "Over 13 of 14 sites, with a standard error of about 0.07. Hops were searched at 14 sites, which lets a form settle lower.", "r²SCAN": -3.04, "HSE06": -2.98, "DD-PBE0": -3.33, "HISS": -3.68, "HSE06, relaxed": -3.01}, {"member": "In:Ga:Zn = 10:1:1, cooled at 30 K/ps", "note": "Over 11 of 14 sites, with a standard error of about 0.10. Hops were searched at 12 sites, which lets a form settle lower.", "r²SCAN": -2.89, "HSE06": -2.8, "DD-PBE0": -3.12, "HISS": -3.48, "HSE06, relaxed": -2.82}], "agreement": {"margin": 0.14, "all methods": {"on_each_member's_sign": {"agree": 6, "disagree": 0}, "on_each_pair's_order": {"agree": 8, "disagree": 0, "too_close_to_tell": 7}}, "HSE06 against r²SCAN": {"on_each_member's_sign": {"agree": 6, "disagree": 0}, "on_each_pair's_order": {"agree": 8, "disagree": 0, "too_close_to_tell": 7}, "mean_difference": 0.04, "mean_absolute_difference_as_percent_of_the_mean_size": 1.9, "mean_absolute_difference_in_changes_between_members_as_percent_of_their_mean_size": 22.6}, "DD-PBE0 against r²SCAN": {"on_each_member's_sign": {"agree": 6, "disagree": 0}, "on_each_pair's_order": {"agree": 8, "disagree": 0, "too_close_to_tell": 7}, "mean_difference": -0.378, "mean_absolute_difference_as_percent_of_the_mean_size": 12.2, "mean_absolute_difference_in_changes_between_members_as_percent_of_their_mean_size": 61.3}, "HISS against r²SCAN": {"on_each_member's_sign": {"agree": 6, "disagree": 0}, "on_each_pair's_order": {"agree": 8, "disagree": 0, "too_close_to_tell": 7}, "mean_difference": -0.627, "mean_absolute_difference_as_percent_of_the_mean_size": 20.2, "mean_absolute_difference_in_changes_between_members_as_percent_of_their_mean_size": 25.8}, "HSE06, relaxed against r²SCAN": {"on_each_member's_sign": {"agree": 6, "disagree": 0}, "on_each_pair's_order": {"agree": 8, "disagree": 0, "too_close_to_tell": 7}, "mean_difference": 0.0133, "mean_absolute_difference_as_percent_of_the_mean_size": 1.4, "mean_absolute_difference_in_changes_between_members_as_percent_of_their_mean_size": 20.8}}}]}